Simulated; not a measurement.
{"formula": "La2O2Se", "space_group": "P-3m1", "property": "band gap", "method": {"name": "HSE06, without phonons or spin–orbit coupling, but for the values that name the coupling", "program": "dft", "known_error": "In our tests on 150 semiconductors to which it gave 1 to 4 eV, HSE06 missed the measured gap by 0.3 eV on average, and was up to about 1 eV too narrow in ionic ones."}, "notes": ["The change that spin–orbit coupling makes to the gap is from HSE06 made self-consistent with it.", "In our tests on 16 gaps under 4 eV, HSE06 with the coupling was 0.2 eV narrower than measured on average, and it can be 1 eV narrower in an ionic crystal."], "values": {"band_gap_eV": 3.38, "gap_type": "indirect", "valence_top_at": "A", "conduction_bottom_at": "K", "least_direct_gap_eV": 3.63, "least_direct_gap_at": "Γ", "band_gap_with_spin_orbit_eV": 3.24, "least_direct_gap_with_spin_orbit_eV": 3.49}, "structure": {"cell": {"a": 4.093, "c": 7.172}, "sites": [["La", "2d", "1/3", "2/3", 0.2885], ["O", "2d", "1/3", "2/3", 0.6236], ["Se", "1a", 0, 0, 0]], "relaxed_in": "r²SCAN", "starting_structure": "a measured one from the Crystallography Open Database"}, "ground_state": {"method": "r²SCAN", "program": "dft", "energy_above_hull_meV_per_atom": 0, "band_gap_eV": 2.76, "magnetic_order": "none"}, "run_times": {"this_property": ["HSE06 single point (5 atoms, 144 k-points): 16 s on 16 vCPUs (Intel Xeon).", "r²SCAN+SOC single point with band energies (5 atoms, 75 k-points, with a search for the band edges): 69 s on 4 vCPUs (Intel Xeon 6975P-C).", "HSE06+SOC single point (5 atoms, 144 k-points): 53 s on 16 vCPUs (AMD EPYC).", "Together these used 23 vCPU-minutes."]}}